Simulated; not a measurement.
{"formula": "Sc5Co6Al", "space_group": "Cmmm", "property": "magnetic ground state among collinear orders", "method": {"name": "r²SCAN", "program": "dft", "known_error": "On metals of V to Ni other than oxides and halides in our tests, it told rightly whether a magnet has a net moment or is an antiferromagnet in 82 of 96, made strong magnets' net moments 14% too large on average, and gave moments to 13 of 22 that have no magnetic order. Its competing phases and elements may have used any of our builds. Put on one zero, their energies agreed within 0.13 meV per atom in nine of ten, but about one magnetic run in fifty ended in another state."}, "notes": ["The moments are spins alone, and a site's is that within a sphere whose radius is about 0.4 of its atom's shortest bond.", "A label such as Co1 counts that element's sites, in the structure's order.", "r²SCAN puts the magnetic metals Cr, Fe and Co too low in energy beside many of their compounds, so one that has been made can seem unstable, most of all where that element is among its competing phases.", "Plain r²SCAN's moments in the antiferromagnetic metals that we tested were about right where the measured ones are large, but 1 to 2 μB too high where those are about 2 μB or less. Plain r²SCAN also gives moments, small or large, to many metals that have no magnetic order."], "caution": "Some of these results are doubtful; see the notes after them.", "structure": {"cell": {"a": 4.396, "b": 13.217, "c": 6.087}, "sites": [["Sc", "2a", 0, 0, 0], ["Sc", "4i", 0, 0.3328, 0], ["Sc", "4j", 0, 0.338, 0.5], ["Co", "4l", 0, 0.5, 0.256], ["Co", "8n", 0, 0.1635, 0.2562], ["Al", "2d", 0, 0, 0.5]], "relaxed_in": "r²SCAN", "starting_structure": "a calculated one from the Alexandria database"}, "values": {"magnetic_order": "antiferromagnetic", "kind_of_order_is_decided_in_this_method": true, "net_moment_μB_per_formula_unit": 0.0, "site_moments_μB": {"Co1": [1.12, -1.12], "Co2": [1.14, -1.14]}, "list_of_orders": [{"order": "the ground state's order (spins opposed in all of the Co1–Co1 pairs at 3.00 Å, all of the Co2–Co2 pairs at 3.00 Å, none of the Co1–Co2 pairs at 3.05 Å, none of the Co2–Co2 pairs at 3.14 Å, all at 3.15 Å and 2/3 of the Co1–Co2 pairs at 4.39 Å)", "energy_meV_per_magnetic_atom": -47}, {"order": "spins opposed in none of the Co1–Co1 pairs at 3.00 Å, none of the Co2–Co2 pairs at 3.00 Å, half of the Co1–Co2 pairs at 3.05 Å, half of the Co2–Co2 pairs at 3.14 Å, none at 3.15 Å and 2/3 of the Co1–Co2 pairs at 4.39 Å", "energy_meV_per_magnetic_atom": -37}, {"order": "spins opposed in all of the Co1–Co1 pairs at 3.00 Å, all of the Co2–Co2 pairs at 3.00 Å, none of the Co1–Co2 pairs at 3.05 Å, none of the Co2–Co2 pairs at 3.14 Å, none at 3.15 Å and none of the Co1–Co2 pairs at 4.39 Å", "energy_meV_per_magnetic_atom": -28}, {"order": "parallel spins (0.9 μB on Co)", "energy_meV_per_magnetic_atom": 0}]}, "ground_state": {"method": "r²SCAN", "program": "dft", "energy_above_hull_meV_per_atom": 27}, "notes_on_the_results": {"notes": ["By their coarse meshes of k-points, the list's energies can be several meV off.", "Spins are opposed in all of the Co2–Co2 pairs at 2.97 Å and in all of the Co1–Co1 pairs at 2.97 Å. The spins form alternating (001) layers, 3.1 Å apart.", "This is the lowest state found from 37 collinear starts. The list's distances and energies, per Co, are from rougher runs with fewer k-points, on the structure relaxed from parallel spins. With the two compared states relaxed and with the full k-points, this state lies 53 meV per Co below parallel spins. The list leaves out further states, from −10.7 up."]}}